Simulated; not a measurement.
{"formula": "CuAlTeS", "space_group": "Cc", "property": "electronic permittivity and Born charges", "method": {"name": "HSE06 perturbation theory, with the ions held, on the structure from r²SCAN", "program": "dft", "known_error": "In our tests of HSE06 on 19 crystals without moments, the electronic permittivity was typically 2% from the measured one, and at worst 35% too low."}, "notes": ["Those differ slightly, which adds to the error of any difference between the runs, and can by itself fail a check.", "The indices and the reflectance, at normal incidence, hold well below the gap and above the vibrations, and the polarisability is by Clausius and Mossotti's relation. A single permittivity is a mean over directions, and the single index and the reflectance follow from the mean electronic permittivity. The principal indices are listed lowest first, and the birefringence is their spread.", "Tensors have x along a and y in the plane of a and b, and a Born tensor is that of the atom at its site's listed position, with a row for each direction of the field.", "The structure's stability wasn't tested in HSE06.", "The values leave out spin–orbit coupling.", "The remaining notes are on the crystal's structure and ground state.", "r²SCAN puts Cu's and Ag's filled d levels too high, so such a compound's gap is typically 0.6 to 1.1 eV too narrow, and can close."], "values": {"electronic_permittivity": 6.83, "refractive_index": 2.61, "principal_refractive_indices": [2.605, 2.612, 2.623], "birefringence": 0.019, "reflectance_below_the_gap": 0.199, "electronic_polarisability_Å3_per_formula_unit": 14.2, "electronic_permittivity_tensor": [[6.82, 0, 0.05], [0, 6.82, 0], [0.05, 0, 6.85]], "born_charges_e": [{"site": "Cu", "mean": 0.78, "tensor": [[0.82, 0.02, 0.05], [-0.07, 0.8, -0.02], [-0.02, -0.07, 0.72]]}, {"site": "Al", "mean": 2.62, "tensor": [[2.58, -0.09, 0], [0.14, 2.61, -0.03], [0.03, -0.04, 2.66]]}, {"site": "Te", "mean": -1.35, "tensor": [[-1.4, 0.13, -0.41], [0.09, -1.39, 0.22], [-0.38, 0.19, -1.25]]}, {"site": "S", "mean": -2.05, "tensor": [[-2.0, -0.02, 0.37], [-0.19, -2.02, 0.55], [0.37, 0.5, -2.13]]}]}, "structure": {"cell": {"a": 8.003, "b": 8.001, "c": 6.83, "beta": 124.73}, "sites": [["Cu", "4a", 0, 0.1511, 0], ["Al", "4a", 0.0449, 0.3941, 0.4986], ["Te", "4a", 0.148, 0.121, 0.7497], ["S", "4a", 0.15, 0.3788, 0.249]], "relaxed_in": "r²SCAN", "starting_structure": "a calculated one from the Open Quantum Materials Database"}, "ground_state": {"method": "r²SCAN", "program": "dft", "energy_above_hull_meV_per_atom": 45, "magnetic_order": "none"}, "notes_on_the_results": {"notes": ["The field's first k-mesh was too coarse, so HSE06's response is from a finer one."]}, "run_times": {"this_property": ["HSE06 single point (8 atoms, 32 k-points): 18 s on 16 vCPUs (AMD EPYC).", "HSE06 DFPT permittivity and Born charges with their ground state (8 atoms, 32 k-points): 9.6 min on 16 vCPUs (AMD EPYC).", "HSE06 DFPT permittivity and Born charges with their ground state (8 atoms, 100 k-points, 144-point k-mesh for the field's response in a reduced basis, 8×8×8 k-mesh for the sum of the electric susceptibility, 18-point k-mesh for the exact exchange in that response): 18 min on 32 vCPUs (AMD EPYC).", "r²SCAN DFPT permittivity and Born charges with their ground state (8 atoms, 32 k-points): 2.4 min on 4 vCPUs (AMD EPYC).", "r²SCAN DFPT permittivity and Born charges with their ground state (8 atoms, 80 k-points, 288-point k-mesh for the density and further k-points of its own for the field's response): 57 s on 16 vCPUs (AMD EPYC).", "Together these used 13 vCPU-hours."]}}